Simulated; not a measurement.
{"formula": "K4BaNp3O12", "space_group": "Im-3m", "property": "band gap", "method": {"name": "HSE06, without phonons or spin–orbit coupling", "program": "dft", "known_error": "We have no test on such magnets, and in our tests on four magnetic dioxides of actinides HSE06 missed the measured gap by 0.3 eV on average."}, "notes": ["Whether the gap is direct is judged in the zone of the magnetic cell, which is twice as large as the crystal's primitive cell and folds its bands.", "Spin–orbit coupling, which is left out, splits a partly filled f shell, and may change this gap markedly.", "The remaining notes are on the crystal's structure and ground state.", "A partly filled 5f shell has several states in r²SCAN, and a calculation can end in one that is up to 0.1 eV per atom above the lowest, with another gap and another ranking of the magnetic orders.", "The ground state's moments on neptunium are the spins alone, without the orbital moments that spin–orbit coupling brings. The real moments on neptunium, and their order, may be quite different, or they may vanish.", "r²SCAN puts the filled 5f levels of neptunium too high and the empty ones too low, so the real gap may be much wider than r²SCAN's, as it was by 1.5 to 2 eV in our tests of three dioxides.", "r²SCAN can choose the wrong magnetic order, or give one to a crystal that really has none."], "caution": "The crystal's structure or ground state is in some doubt; see the notes after the results.", "values": {"band_gap_eV": 3.55, "gap_type": "indirect, but nearly direct", "least_direct_gap_eV": 3.57, "band_gap_with_spin_orbit_eV": null}, "structure": {"cell": {"a": 8.76}, "sites": [["K", "8c", 0.25, 0.25, 0.25], ["Ba", "2a", 0, 0, 0], ["Np", "6b", 0, 0.5, 0.5], ["O", "12d", 0.25, 0, 0.5], ["O", "12e", 0.2851, 0, 0]], "relaxed_in": "r²SCAN", "starting_structure": "a calculated one from the Alexandria database"}, "ground_state": {"method": "r²SCAN", "program": "dft", "energy_above_hull_meV_per_atom": 41, "band_gap_eV": 1.72, "band_gap_with_spin_orbit_eV": 1.19, "magnetic_order": "antiferromagnetic"}, "notes_on_the_results": {"notes": ["HSE06 with spin–orbit coupling isn't set up here for magnets. The change that the coupling makes in r²SCAN would leave a gap of 3.02 eV, but what it does to this partly filled shell there needn't hold in HSE06.", "The remaining notes are on the crystal's structure and ground state.", "The ground state's band edges weren't searched for again with spin–orbit coupling, so its gap with that may be too wide."]}, "run_times": {"this_property": ["HSE06 single point with band energies, 2 runs (40 atoms, 3×3×3 k-mesh, bands at 3 k-points, spin-polarised): 7.5 to 8.5 min each on 32 vCPUs (Intel Xeon).", "PBEsol+U single point, 2 runs (40 atoms, 4 k-points, spin-polarised): 22 to 40 s each on 4 vCPUs (Intel Xeon).", "PBEsol+U search for the lowest filling of the orbitals (40 atoms, 4 k-points, spin-polarised, light settings): 22 s on 4 vCPUs (AMD EPYC).", "Together these used 8.6 vCPU-hours."]}}